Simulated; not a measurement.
{"formula": "Hf2TiNi2Rh2As4", "space_group": "Pm", "property": "phonon spectrum", "method": {"name": "harmonic phonons by finite displacements in r²SCAN", "program": "The DFT code for the forces and phonopy 4.13 for the interpolation, with our own scripts for the force constants and sums", "known_error": "In our tests on crystals that r²SCAN makes metals without moments, the entropy at 298 K was typically 2% from the measured one and at worst 13% too low (13 crystals), the highest optical frequency at Γ, without any longitudinal shift, typically 4% and at worst 14% (14), and the zone's boundary wasn't tested."}, "notes": ["The force constants are from frozen waves at 8 distinct wavevectors, on a superlattice that is at least 7 Å across.", "The electrons are smeared by 0.15 eV, which weakens any anomaly that comes from the Fermi surface.", "On a superlattice under 10 Å across the displacements may be off by 5% or more, since it has few of the long waves on which they rest.", "The sums over the modes are given whether or not the crystal survives to each temperature, and leave out anharmonicity, thermal expansion and the electrons' part.", "The k-points can move a metal's low modes far: in our tests a denser mesh raised one by half in one metal, and made a large imaginary one real in another.", "An instability that the Fermi surface causes between the calculated wavevectors could be missed, as could a weak one to a uniform strain.", "The Debye temperature is that of a Debye spectrum with the same mean frequency, and can lie far from the usual one, which rests on the sound waves.", "The dispersion's lines are in the reciprocal axes of the conventional cell, and run from Γ up to the wave that doubles the primitive cell. A point with * is interpolated, which is least sure for the lowest branches, and can make a real mode imaginary. On a superlattice under 10 Å across, a low mode with * can be off by half or more, as one was in our test of HfVGe.", "Wavevectors q are in the reciprocal axes of the conventional cell.", "The values leave out spin–orbit coupling."], "values": {"has_imaginary_modes": false, "highest_frequency_cm-1": 299, "optical_frequencies_at_gamma_cm-1": [90, 95, 97, 98, 102, 122, 124, 127, 129, 133, 138, 139, 154, 165, 175, 185, 187, 192, 193, 209, 219, 220, 232, 237, 243, 247, 256, 267, 286, 299], "frequencies_at_zone_boundary_cm-1": {"q = (0, 0, 1/2)": [51, 54, 64, 67, 89, 104, 107, 109, 110, 120, 124, 128, 131, 139, 141, 149, 159, 171, 183, 188, 189, 203, 211, 214, 218, 232, 235, 245, 247, 254, 268, 287, 297], "q = (1/2, 0, 0)": [52, 52, 77, 89, 92, 95, 100, 100, 106, 112, 122, 131, 134, 134, 139, 150, 157, 172, 178, 186, 190, 194, 196, 218, 224, 232, 236, 242, 247, 253, 263, 283, 298], "q = (1/2, 0, 1/2)": [66, 67, 76, 83, 86, 92, 95, 109, 111, 119, 128, 133, 134, 137, 145, 148, 157, 170, 174, 183, 192, 192, 193, 214, 225, 230, 232, 244, 248, 256, 265, 284, 297], "q = (1/2, 1/2, 1/2)": [70, 78, 92, 96, 99, 100, 104, 113, 114, 122, 123, 128, 134, 137, 148, 153, 154, 169, 185, 191, 197, 201, 204, 214, 227, 236, 237, 242, 252, 265, 269, 280, 293], "q = (1/2, 1/2, 0)": [75, 82, 85, 95, 102, 102, 109, 110, 119, 120, 120, 128, 135, 137, 146, 157, 158, 173, 183, 187, 194, 197, 206, 214, 227, 228, 236, 246, 252, 266, 268, 279, 297], "q = (0, 1/2, 1/2)": [77, 80, 90, 97, 97, 105, 106, 111, 112, 118, 121, 125, 135, 137, 150, 155, 167, 168, 177, 192, 200, 202, 208, 213, 227, 235, 241, 246, 252, 261, 271, 282, 296], "q = (0, 1/2, 0)": [82, 82, 87, 93, 100, 104, 104, 111, 113, 114, 124, 127, 137, 137, 151, 163, 165, 169, 177, 193, 197, 198, 202, 214, 226, 235, 240, 245, 250, 262, 271, 281, 298]}, "dispersion_cm-1": {"(ζ, 0, 0)": {"ζ = 0": [0, 0, 0, 90, 95, 97, 98, 102, 122, 124, 127, 129, 133, 138, 139, 154, 165, 175, 185, 187, 192, 193, 209, 219, 220, 232, 237, 243, 247, 256, 267, 286, 299], "ζ = 1/4*": [32, 34, 62, 86, 92, 97, 97, 100, 114, 115, 122, 130, 136, 137, 140, 153, 163, 174, 184, 188, 188, 193, 201, 218, 222, 232, 237, 242, 247, 254, 265, 285, 298], "ζ = 1/2": [52, 52, 77, 89, 92, 95, 100, 100, 106, 112, 122, 131, 134, 134, 139, 150, 157, 172, 178, 186, 190, 194, 196, 218, 224, 232, 236, 242, 247, 253, 263, 283, 298]}, "(0, ζ, 0)": {"ζ = 0": [0, 0, 0, 90, 95, 97, 98, 102, 122, 124, 127, 129, 133, 138, 139, 154, 165, 175, 185, 187, 192, 193, 209, 219, 220, 232, 237, 243, 247, 256, 267, 286, 299], "ζ = 1/4*": [55, 57, 82, 91, 96, 101, 106, 108, 117, 123, 125, 127, 134, 138, 145, 148, 160, 170, 184, 189, 194, 198, 213, 217, 221, 230, 240, 245, 251, 256, 268, 284, 298], "ζ = 1/2": [82, 82, 87, 93, 100, 104, 104, 111, 113, 114, 124, 127, 137, 137, 151, 163, 165, 169, 177, 193, 197, 198, 202, 214, 226, 235, 240, 245, 250, 262, 271, 281, 298]}, "(0, 0, ζ)": {"ζ = 0": [0, 0, 0, 90, 95, 97, 98, 102, 122, 124, 127, 129, 133, 138, 139, 154, 165, 175, 185, 187, 192, 193, 209, 219, 220, 232, 237, 243, 247, 256, 267, 286, 299], "ζ = 1/4*": [30, 31, 56, 82, 84, 96, 105, 106, 119, 121, 126, 130, 130, 139, 140, 153, 163, 172, 183, 188, 190, 199, 209, 217, 219, 232, 236, 245, 246, 256, 267, 287, 298], "ζ = 1/2": [51, 54, 64, 67, 89, 104, 107, 109, 110, 120, 124, 128, 131, 139, 141, 149, 159, 171, 183, 188, 189, 203, 211, 214, 218, 232, 235, 245, 247, 254, 268, 287, 297]}}, "density_of_states": {"bin_width_cm-1": 20, "percent_of_modes": [0, 0, 2, 5, 11, 12, 13, 8, 7, 10, 6, 8, 9, 4, 6]}, "mean_frequency_cm-1": 168, "mean_frequency_by_element_cm-1": {"Hf": 113, "Ti": 218, "Ni": 182, "Rh": 141, "As": 191}, "debye_temperature_of_the_mean_frequency_K": 323, "widest_gap_cm-1": 8, "branch_groups": [{"branches": 31, "range_cm-1": [0, 271], "kinetic_energy_percent": {"As": 35, "Hf": 19, "Rh": 19, "Ni": 18}}, {"branches": 2, "range_cm-1": [279, 299], "kinetic_energy_percent": {"As": 54, "Ti": 28, "Ni": 15}}], "zero_point_energy_meV_per_atom": 31.3, "vibrational_free_energy_meV_per_atom": {"50 K": 31, "100 K": 27, "200 K": 9, "298 K": -20, "600 K": -153, "1000 K": -388}, "vibrational_entropy_J_per_K_mol_atoms": {"50 K": 2.9, "100 K": 10.7, "200 K": 24.0, "298 K": 33.0, "600 K": 49.9, "1000 K": 62.5}, "isochoric_heat_capacity_J_per_K_mol_atoms": {"50 K": 6.8, "100 K": 15.7, "200 K": 21.8, "298 K": 23.4, "600 K": 24.6, "1000 K": 24.8}, "isochoric_specific_heat_at_298_K_J_per_g_K": 0.251, "mean_on_site_force_constant_N_per_m": {"Hf": 152, "Ti": 144, "Ni": 125, "Rh": 137, "As": 179}, "rms_displacement_along_one_axis_at_298_K_Å": {"Hf": 0.069, "Ti": 0.073, "Ni": 0.078, "Rh": 0.076, "As": 0.072}, "rms_displacement_along_one_axis_at_0_K_Å": {"Hf": 0.031, "Ti": 0.043, "Ni": 0.042, "Rh": 0.037, "As": 0.038}, "rms_displacement_by_axis_at_298_K_Å": {"Hf": {"a": 0.07, "b": 0.071, "c": 0.066}, "Ti": {"a": 0.07, "b": 0.076, "c": 0.073}, "Ni": {"a": 0.084, "b": 0.075, "c": 0.075}, "Rh": {"a": 0.075, "b": 0.076, "c": 0.076}, "As": {"a": 0.072, "b": 0.07, "c": 0.074}}}, "structure": {"cell": {"a": 6.339, "b": 3.802, "c": 7.333, "beta": 89.87}, "sites": [["Hf", "1a", 0, 0, 0], ["Hf", "1b", 0.074, 0.5, 0.6284], ["Ti", "1a", 0.5188, 0, 0.1371], ["Ni", "1a", 0.916, 0, 0.3691], ["Ni", "1b", 0.1727, 0.5, 0.2585], ["Rh", "1a", 0.3758, 0, 0.7476], ["Rh", "1b", 0.7077, 0.5, 0.8884], ["As", "1a", 0.2982, 0, 0.4213], ["As", "1a", 0.7598, 0, 0.6678], ["As", "1b", 0.3091, 0.5, 0.9569], ["As", "1b", 0.7829, 0.5, 0.2264]], "relaxed_in": "r²SCAN", "starting_structure": "a calculated one from the Open Quantum Materials Database"}, "ground_state": {"method": "r²SCAN", "program": "dft", "energy_above_hull_meV_per_atom": 48, "magnetic_order": "none"}, "notes_on_the_results": {"notes": ["The zone's boundary is listed only where a wave doubles the cell. The softest mode there has 48% of its kinetic energy on Hf, 23% on As and 23% on Rh, and moves the atoms mostly along a."]}, "run_times": {"this_property": ["r²SCAN single point, 179 runs: from 16 s (11 atoms, 384 k-points) to 7.3 min (22 atoms, 192 k-points) on 16 vCPUs, summing to 4.5 h.", "phonopy, phonon spectrum and thermal properties from given force constants (11 atoms): 2 s on 4 vCPUs (Intel Xeon).", "phonopy, phonon density of states from given force constants (11 atoms): 1 s on 4 vCPUs (Intel Xeon).", "phonopy, phonon dispersion from given force constants (11 atoms): 3 s on 4 vCPUs (Intel Xeon).", "Together these used 71 vCPU-hours."]}}